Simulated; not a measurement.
{"formula": "TaRhIrAl", "space_group": "I-4m2", "property": "electric field gradients and quadrupole couplings", "method": {"name": "r²SCAN", "program": "dft", "known_error": "These runs use's own PAW data, which differ from the ground state's."}, "notes": ["The gradients are for atoms at rest. Vzz is the tensor's principal value of largest size. A coupling is the size of eQVzz/h, for the isotope's tabulated quadrupole moment Q (Stone, IAEA, INDC(NDS)-0833, 2021).", "Spin–orbit coupling is left out, which can move the gradients at and beside Ta and Ir. In our tests it moved some heavy elements' by next to nothing, and Bi's in Bi₂Se₃ by over half."], "caution": "Some of these results are doubtful; see the notes after them.", "structure": {"cell": {"a": 4.053, "c": 7.232}, "sites": [["Ta", "2a", 0, 0, 0], ["Rh", "2c", 0, 0.5, 0.25], ["Ir", "2d", 0, 0.5, 0.75], ["Al", "2b", 0, 0, 0.5]], "relaxed_in": "r²SCAN", "starting_structure": "a calculated one from the Alexandria database"}, "values": {"sites": {"Ta": {"Vzz_1e21_V_per_m2": -3.97, "asymmetry": 0.0, "isotope": "181Ta", "quadrupole_coupling_size_MHz": 304, "highest_NQR_line_MHz": 65.2}, "Rh": {"Vzz_1e21_V_per_m2": -4.25, "asymmetry": 0.0}, "Ir": {"Vzz_1e21_V_per_m2": -8.39, "asymmetry": 0.0, "Vzz_axis": "along c", "isotope": "191Ir", "quadrupole_coupling_size_MHz": 166, "highest_NQR_line_MHz": 82.8}, "Al": {"Vzz_1e21_V_per_m2": 0.92, "asymmetry": 0.0, "isotope": "27Al", "quadrupole_coupling_size_MHz": 3.26, "highest_NQR_line_MHz": 0.977}}}, "ground_state": {"method": "r²SCAN", "program": "dft", "energy_above_hull_meV_per_atom": 65, "magnetic_order": "none"}, "notes_on_the_results": {"notes": ["By Löwdin's projections in the DFT code, Ir's d orbitals hold 7.99 electrons, and dxy + dx²−y² − (dxz + dyz)/2 − dz² is −0.08, with z along the axis of Vzz. These counts move charge from anions to cations, so they compare only between sites with like neighbours, and to about 0.03 electron. A positive imbalance makes Vzz more positive, but uneven p orbitals, which aren't counted, often outweigh it.", "The gradient at Ir is less sure than the known error says.", "At Ta, Rh and Al, a coarser mesh of k-points may change the gradient by up to a quarter, or by 0.04 × 10²¹ V/m² where it is small."]}, "run_times": {"this_property": ["r²SCAN single point with electric field gradients (4 atoms, 18,000 k-points): 2.0 min on 4 vCPUs (Intel Xeon).", "r²SCAN single point with electric field gradients on a coarser k-mesh as a check (4 atoms, 6,400 k-points): 74 s on 4 vCPUs (Intel Xeon).", "r²SCAN single point (4 atoms, 3,456 k-points): 33 s on 4 vCPUs (Intel Xeon).", "Together these used 15 vCPU-minutes."]}}